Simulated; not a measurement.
{"material": "amorphous Ga₀.₈Ge₀.₂O₁.₆ on Si", "family": "amorphous insulators on silicon, germanium and other cubic channels", "design": {"channel": "Si", "host": "Ga", "guest": "Ge", "share": 0.2, "nitrogen": 0}, "what": "one periodic stack of amorphous Ga₀.₈Ge₀.₂O₁.₆ and Si(001), with two interfaces", "formula": "Ga40Ge10O96Si88", "method": "A stack is periodic, with two abrupt interfaces on Si(001), and has no native oxide, interlayer, hydrogen or fixed charge. The insulator has just enough extra anions to take the electrons of the faces' cut bonds. The insulator was melted and quenched between the faces by the learned potential PET-MAD, with every mass set to 25 u, under restraints that keep the channel whole, its back bonds free of anions, the anions apart and the film unpolarised. Then r²SCAN relaxed it for up to about eight steps at one k-point, with the channel's inner planes held, and lined up the two sides by the potentials at their atoms. The insulator's edges are medians over 6 cells of the glass alone, which PET-MAD quenched and r²SCAN relaxed. They are from PBE0 with 1/ε∞ of exact exchange, in one snapshot of PET-MAD's zero-point and 300 K vibrations. The channel's edges are HSE06's at r²SCAN's lattice, with the valence edge raised as spin–orbit coupling raises r²SCAN's. The code is our DFT code, but for the channel's lattice and spin–orbit shift and the glass's ε∞, which are VASP's.", "check_against_measurements": {"summary": "This method failed its check, against internal photoemission from one group on 12 channels and photoemission from seven groups on silicon. Between channels, a change in the insulator's conduction edge over the channel's valence edge was 0.68 eV off (root mean square), where 0.5 was allowed and predicting no change gives 0.70. A change of insulator was 0.69 eV off for electrons, against 0.64, and 0.87 for holes, against 0.92. Without silica, both were about twice as far off as predicting no change. Against internal photoemission, the conduction edges of insulators other than silica lay 0.5 eV too low on silicon, on average, and 0.5 eV too high on germanium. Barriers for holes were 0.7 eV too high on average, and Al₂O₃'s and HfO₂'s on silicon 0.9 to 2.3 eV too high. Nine of the alloy channels weren't compared, SiGe among them. The channel's gap, which the barrier for electrons subtracts, is unchecked, as are the density, the permittivity and the bonds.", "properties": {}}, "caveats": ["The potential feels no long-range field, and it sets where the ions near the interface end up, and so the interface's dipole. Melting eight pairs again in r²SCAN moved their mean barriers by up to 0.7 eV, and the standard errors leave that out.", "A stack has a gap if r²SCAN gives it over 0.3 eV at its one k-point. The others are averaged in, and the mean is unsound if they are the majority.", "By our own rule, a cell is partly crystallised if its cations' strongest Bragg peak is over half a perfect crystal's. Glassy ones have 0.15 to 0.4 of it, and some lie between.", "The hybrid's gaps of these glasses can miss those of real films by about 2 eV either way. Silica's is 9.9 eV against a measured 8.9 (Afanas'ev and Stesmans, 2000)."], "this_stack": {"electron_barrier_ev": -0.305, "hole_barrier_ev": 4.004, "r2scan_gap_at_one_k_point_ev": 0.698}, "mean_of_all_stacks": {"electron_barrier_ev": null, "hole_barrier_ev": null, "percent_with_a_gap": 30.0}, "partly_crystallised": false, "strongest_bragg_peak_of_the_cations": 0.164, "mean_atom_of_the_channel_faces": {"bonds_to_insulator_anions": 2.062, "bonds_to_insulator_cations": 0.0, "bonds_along_the_face": 0.0, "share_with_under_four_bonds": 0.0}, "largest_force_left_ev_angstrom": 1.903, "quench_ps": 15.3, "structure_from_learned_potential": {"lattice_angstrom": [[10.88, 0.0, 0.0], [0.0, 10.88, 0.0], [0.0, 0.0, 31.325]], "sites_fractional": [["Si", 0.9647, 0.9848, 0.4301], ["Si", 0.2718, 0.2592, 0.4324], ["Si", 0.0374, 0.5285, 0.436], ["Si", 0.2354, 0.756, 0.4433], ["Si", 0.4514, 0.9643, 0.4336], ["Si", 0.7436, 0.2355, 0.4406], ["Si", 0.4747, 0.4675, 0.4421], ["Si", 0.7732, 0.7651, 0.435], ["Si", 0.1294, 0.3761, 0.3918], ["Si", 0.3739, 0.1198, 0.3882], ["Si", 0.1193, 0.873, 0.393], ["Si", 0.3706, 0.6221, 0.3978], ["Si", 0.6213, 0.3679, 0.3957], ["Si", 0.8678, 0.1325, 0.3887], ["Si", 0.6197, 0.8721, 0.3945], ["Si", 0.8796, 0.6204, 0.3927], ["Si", 0.0021, 0.2527, 0.3478], ["Si", 0.2431, 0.9965, 0.3475], ["Si", 0.9981, 0.7486, 0.3478], ["Si", 0.2541, 0.5017, 0.3488], ["Si", 0.5018, 0.2488, 0.3478], ["Si", 0.7435, 0.9984, 0.3483], ["Si", 0.4975, 0.743, 0.3505], ["Si", 0.7472, 0.4958, 0.3505], ["Si", 0.125, 0.125, 0.3039], ["Si", 0.375, 0.375, 0.3039], ["Si", 0.125, 0.625, 0.3039], ["Si", 0.375, 0.875, 0.3039], ["Si", 0.625, 0.125, 0.3039], ["Si", 0.875, 0.375, 0.3039], ["Si", 0.625, 0.625, 0.3039], ["Si", 0.875, 0.875, 0.3039], ["Si", 0.0, 0.0, 0.2605], ["Si", 0.25, 0.25, 0.2605], ["Si", 0.0, 0.5, 0.2605], ["Si", 0.25, 0.75, 0.2605], ["Si", 0.5, 0.0, 0.2605], ["Si", 0.75, 0.25, 0.2605], ["Si", 0.5, 0.5, 0.2605], ["Si", 0.75, 0.75, 0.2605], ["Si", 0.125, 0.375, 0.2171], ["Si", 0.375, 0.125, 0.2171], ["Si", 0.125, 0.875, 0.2171], ["Si", 0.375, 0.625, 0.2171], ["Si", 0.625, 0.375, 0.2171], ["Si", 0.875, 0.125, 0.2171], ["Si", 0.625, 0.875, 0.2171], ["Si", 0.875, 0.625, 0.2171], ["Si", 0.0, 0.25, 0.1737], ["Si", 0.25, 0.0, 0.1737], ["Si", 0.0, 0.75, 0.1737], ["Si", 0.25, 0.5, 0.1737], ["Si", 0.5, 0.25, 0.1737], ["Si", 0.75, 0.0, 0.1737], ["Si", 0.5, 0.75, 0.1737], ["Si", 0.75, 0.5, 0.1737], ["Si", 0.125, 0.125, 0.1302], ["Si", 0.375, 0.375, 0.1302], ["Si", 0.125, 0.625, 0.1302], ["Si", 0.375, 0.875, 0.1302], ["Si", 0.625, 0.125, 0.1302], ["Si", 0.875, 0.375, 0.1302], ["Si", 0.625, 0.625, 0.1302], ["Si", 0.875, 0.875, 0.1302], ["Si", 0.9989, 0.0018, 0.0862], ["Si", 0.2483, 0.2522, 0.0854], ["Si", 0.9976, 0.5037, 0.0841], ["Si", 0.2466, 0.7548, 0.0886], ["Si", 0.5022, 0.002, 0.0879], ["Si", 0.7483, 0.2498, 0.088], ["Si", 0.4992, 0.5009, 0.0871], ["Si", 0.7515, 0.7516, 0.0848], ["Si", 0.1222, 0.3741, 0.0401], ["Si", 0.3848, 0.1319, 0.0449], ["Si", 0.1295, 0.8822, 0.0436], ["Si", 0.3758, 0.6341, 0.047], ["Si", 0.6227, 0.3728, 0.045], ["Si", 0.8717, 0.1265, 0.044], ["Si", 0.6283, 0.883, 0.0432], ["Si", 0.8773, 0.6364, 0.0375], ["Si", 0.9623, 0.2738, 0.9995], ["Si", 0.2763, 0.9934, 0.0035], ["Si", 0.0393, 0.7418, 0.9952], ["Si", 0.2374, 0.5269, 0.0045], ["Si", 0.5257, 0.2308, 0.9971], ["Si", 0.7354, 0.0225, 0.9974], ["Si", 0.4763, 0.7824, 0.0038], ["Si", 0.7573, 0.4836, 0.0023], ["O", 0.8302, 0.144, 0.5476], ["Ga", 0.2137, 0.1973, 0.5284], ["Ga", 0.3514, 0.4452, 0.679], ["O", 0.7104, 0.6374, 0.7186], ["Ga", 0.0738, 0.4706, 0.5321], ["O", 0.583, 0.1208, 0.5583], ["O", 0.3722, 0.1219, 0.8809], ["O", 0.1326, 0.8566, 0.5896], ["O", 0.6046, 0.8942, 0.6911], ["O", 0.0787, 0.1175, 0.5532], ["O", 0.1489, 0.1877, 0.8137], ["O", 0.2028, 0.1288, 0.6489], ["O", 0.3817, 0.2889, 0.7008], ["Ge", 0.9455, 0.404, 0.6852], ["Ga", 0.2377, 0.3159, 0.8366], ["O", 0.7685, 0.9065, 0.6227], ["Ge", 0.5896, 0.8679, 0.8297], ["O", 0.22, 0.1822, 0.4726], ["Ga", 0.7169, 0.0342, 0.5842], ["O", 0.7934, 0.3225, 0.4791], ["O", 0.8702, 0.8774, 0.4481], ["O", 0.138, 0.2544, 0.8916], ["Ga", 0.5623, 0.4074, 0.8176], ["O", 0.7287, 0.4986, 0.8136], ["O", 0.5271, 0.5, 0.4896], ["O", 0.3514, 0.934, 0.6857], ["O", 0.7934, 0.9763, 0.9527], ["O", 0.4547, 0.5692, 0.5788], ["Ga", 0.8774, 0.4328, 0.8312], ["O", 0.2829, 0.508, 0.7316], ["Ga", 0.1253, 0.5986, 0.8432], ["O", 0.2995, 0.1002, 0.5685], ["O", 0.9364, 0.4194, 0.5636], ["O", 0.7195, 0.69, 0.8998], ["O", 0.9874, 0.0106, 0.6229], ["O", 0.3837, 0.7575, 0.7374], ["O", 0.7046, 0.4323, 0.5635], ["Ga", 0.7453, 0.7933, 0.6756], ["Ga", 0.0882, 0.1831, 0.69], ["Ga", 0.2288, 0.1108, 0.9088], ["O", 0.7067, 0.7544, 0.8136], ["Ga", 0.9566, 0.94, 0.7344], ["O", 0.0682, 0.3334, 0.7197], ["Ga", 0.8828, 0.1189, 0.6499], ["O", 0.4289, 0.6013, 0.6702], ["O", 0.0268, 0.8021, 0.9474], ["Ga", 0.83, 0.5359, 0.5894], ["O", 0.6813, 0.1517, 0.7095], ["O", 0.667, 0.6479, 0.6365], ["O", 0.1407, 0.777, 0.8592], ["O", 0.901, 0.8557, 0.8742], ["O", 0.8843, 0.2938, 0.7954], ["Ga", 0.4078, 0.9257, 0.7483], ["Ga", 0.1526, 0.0319, 0.6008], ["Ga", 0.329, 0.7536, 0.6801], ["O", 0.5872, 0.3932, 0.6622], ["O", 0.908, 0.3788, 0.885], ["O", 0.8614, 0.6957, 0.5721], ["O", 0.2514, 0.4255, 0.6349], ["O", 0.9732, 0.2706, 0.6515], ["O", 0.1272, 0.4444, 0.811], ["Ga", 0.8181, 0.321, 0.5353], ["Ga", 0.1783, 0.7534, 0.5465], ["O", 0.4351, 0.3394, 0.5687], ["O", 0.6568, 0.9683, 0.865], ["O", 0.2206, 0.0698, 0.9648], ["Ga", 0.4458, 0.2557, 0.7552], ["Ga", 0.1322, 0.459, 0.752], ["O", 0.8564, 0.5003, 0.6477], ["O", 0.1764, 0.5879, 0.5588], ["O", 0.4781, 0.5681, 0.8976], ["O", 0.6847, 0.9213, 0.5384], ["Ga", 0.6159, 0.2283, 0.6625], ["O", 0.224, 0.7986, 0.4954], ["O", 0.5394, 0.7329, 0.9607], ["O", 0.6869, 0.1132, 0.4624], ["O", 0.5955, 0.318, 0.8641], ["O", 0.4596, 0.0068, 0.4832], ["O", 0.9742, 0.2037, 0.9535], ["O", 0.4492, 0.8113, 0.8472], ["Ge", 0.3317, 0.5059, 0.9101], ["Ga", 0.6756, 0.6198, 0.7757], ["Ga", 0.4705, 0.2519, 0.8938], ["O", 0.3713, 0.8824, 0.989], ["Ge", 0.6029, 0.6215, 0.9277], ["O", 0.1348, 0.6352, 0.4488], ["O", 0.6311, 0.1264, 0.9878], ["Ga", 0.824, 0.7052, 0.856], ["O", 0.7361, 0.1615, 0.6261], ["Ge", 0.9528, 0.0526, 0.5268], ["O", 0.9294, 0.8992, 0.5431], ["Ge", 0.9788, 0.2442, 0.8997], ["O", 0.8032, 0.8801, 0.7268], ["O", 0.8914, 0.1209, 0.8721], ["O", 0.258, 0.6576, 0.8076], ["O", 0.322, 0.4814, 0.9649], ["O", 0.1981, 0.3596, 0.5441], ["Ga", 0.5452, 0.4526, 0.5438], ["O", 0.0631, 0.8112, 0.7326], ["O", 0.1146, 0.0023, 0.8875], ["O", 0.1942, 0.103, 0.7296], ["O", 0.4407, 0.7982, 0.6246], ["O", 0.4782, 0.2768, 0.9519], ["Ga", 0.2965, 0.4562, 0.5812], ["O", 0.6725, 0.5135, 0.9609], ["Ga", 0.9362, 0.8487, 0.6052], ["O", 0.2779, 0.9433, 0.7918], ["O", 0.9939, 0.0632, 0.4743], ["O", 0.3553, 0.8528, 0.4345], ["Ga", 0.2889, 0.8116, 0.8311], ["O", 0.5619, 0.9267, 0.7775], ["Ge", 0.5099, 0.6488, 0.6235], ["O", 0.3781, 0.3331, 0.8006], ["Ga", 0.7528, 0.2556, 0.754], ["O", 0.9213, 0.7539, 0.6588], ["Ga", 0.3707, 0.6111, 0.7675], ["O", 0.0112, 0.008, 0.7875], ["O", 0.1343, 0.6274, 0.9897], ["Ga", 0.7961, 0.9835, 0.8954], ["O", 0.7407, 0.7097, 0.4824], ["O", 0.7664, 0.0928, 0.7805], ["Ga", 0.7042, 0.5036, 0.6806], ["Ga", 0.9037, 0.1294, 0.8123], ["O", 0.3423, 0.3703, 0.8808], ["O", 0.0164, 0.5516, 0.7141], ["Ga", 0.4957, 0.9414, 0.6514], ["O", 0.1817, 0.6968, 0.6636], ["O", 0.4376, 0.0928, 0.7375], ["Ga", 0.3343, 0.1201, 0.6878], ["O", 0.8651, 0.3849, 0.9901], ["O", 0.1933, 0.5682, 0.8952], ["Ge", 0.1675, 0.0614, 0.7828], ["Ge", 0.0537, 0.861, 0.8964], ["Ga", 0.6803, 0.9969, 0.7384], ["O", 0.4802, 0.1176, 0.6413], ["O", 0.9983, 0.4708, 0.4818], ["Ga", 0.4422, 0.1753, 0.5827], ["O", 0.9478, 0.5988, 0.8383], ["O", 0.5994, 0.3191, 0.7672], ["O", 0.9473, 0.0882, 0.7047], ["O", 0.5173, 0.5604, 0.7886], ["Ge", 0.0456, 0.7041, 0.6917], ["Ga", 0.7942, 0.7934, 0.5278], ["O", 0.8067, 0.3829, 0.7148], ["O", 0.3714, 0.3597, 0.4512], ["Ga", 0.6046, 0.0412, 0.5051]]}, "structure_after_r2scan": {"lattice_angstrom": [[10.88, 0.0, 0.0], [0.0, 10.88, 0.0], [0.0, 0.0, 31.325]], "sites_fractional": [["Si", 0.9549, 0.9967, 0.431], ["Si", 0.2742, 0.2536, 0.4328], ["Si", 0.0569, 0.5416, 0.4323], ["Si", 0.2094, 0.7854, 0.4452], ["Si", 0.4523, 0.9375, 0.4338], ["Si", 0.7333, 0.2429, 0.4409], ["Si", 0.4765, 0.4634, 0.4411], ["Si", 0.7767, 0.7642, 0.4359], ["Si", 0.1307, 0.3711, 0.3929], ["Si", 0.3777, 0.1092, 0.3917], ["Si", 0.1071, 0.893, 0.3915], ["Si", 0.3967, 0.6002, 0.3895], ["Si", 0.6195, 0.3724, 0.393], ["Si", 0.857, 0.139, 0.3894], ["Si", 0.6232, 0.864, 0.3942], ["Si", 0.887, 0.6247, 0.3933], ["Si", 0.9992, 0.252, 0.3483], ["Si", 0.2461, 1.0, 0.3473], ["Si", 0.9997, 0.7524, 0.3474], ["Si", 0.2506, 0.4961, 0.3476], ["Si", 0.4991, 0.244, 0.3483], ["Si", 0.7422, 0.9976, 0.3483], ["Si", 0.5024, 0.7457, 0.3479], ["Si", 0.7517, 0.4996, 0.3502], ["Si", 0.125, 0.125, 0.3039], ["Si", 0.375, 0.375, 0.3039], ["Si", 0.125, 0.625, 0.3039], ["Si", 0.375, 0.875, 0.3039], ["Si", 0.625, 0.125, 0.3039], ["Si", 0.875, 0.375, 0.3039], ["Si", 0.625, 0.625, 0.3039], ["Si", 0.875, 0.875, 0.3039], ["Si", 0.0, 0.0, 0.2605], ["Si", 0.25, 0.25, 0.2605], ["Si", 0.0, 0.5, 0.2605], ["Si", 0.25, 0.75, 0.2605], ["Si", 0.5, 0.0, 0.2605], ["Si", 0.75, 0.25, 0.2605], ["Si", 0.5, 0.5, 0.2605], ["Si", 0.75, 0.75, 0.2605], ["Si", 0.125, 0.375, 0.2171], ["Si", 0.375, 0.125, 0.2171], ["Si", 0.125, 0.875, 0.2171], ["Si", 0.375, 0.625, 0.2171], ["Si", 0.625, 0.375, 0.2171], ["Si", 0.875, 0.125, 0.2171], ["Si", 0.625, 0.875, 0.2171], ["Si", 0.875, 0.625, 0.2171], ["Si", 0.0, 0.25, 0.1737], ["Si", 0.25, 0.0, 0.1737], ["Si", 0.0, 0.75, 0.1737], ["Si", 0.25, 0.5, 0.1737], ["Si", 0.5, 0.25, 0.1737], ["Si", 0.75, 0.0, 0.1737], ["Si", 0.5, 0.75, 0.1737], ["Si", 0.75, 0.5, 0.1737], ["Si", 0.125, 0.125, 0.1302], ["Si", 0.375, 0.375, 0.1302], ["Si", 0.125, 0.625, 0.1302], ["Si", 0.375, 0.875, 0.1302], ["Si", 0.625, 0.125, 0.1302], ["Si", 0.875, 0.375, 0.1302], ["Si", 0.625, 0.625, 0.1302], ["Si", 0.875, 0.875, 0.1302], ["Si", 0.9991, 0.0012, 0.0858], ["Si", 0.2489, 0.2513, 0.0854], ["Si", 0.997, 0.5032, 0.0843], ["Si", 0.2473, 0.7542, 0.088], ["Si", 0.5021, 0.0025, 0.0878], ["Si", 0.747, 0.2504, 0.0873], ["Si", 0.4999, 0.5003, 0.0866], ["Si", 0.7516, 0.7511, 0.0847], ["Si", 0.1207, 0.3722, 0.0403], ["Si", 0.384, 0.1308, 0.044], ["Si", 0.1289, 0.8811, 0.0423], ["Si", 0.3763, 0.6329, 0.046], ["Si", 0.6213, 0.3727, 0.0429], ["Si", 0.8704, 0.1251, 0.0433], ["Si", 0.6271, 0.8819, 0.0431], ["Si", 0.8764, 0.6343, 0.0369], ["Si", 0.9614, 0.2731, 0.9994], ["Si", 0.2773, 0.9908, 0.0028], ["Si", 0.0388, 0.7372, 0.9955], ["Si", 0.2349, 0.5246, 0.0053], ["Si", 0.5247, 0.2278, 0.9963], ["Si", 0.7327, 0.0216, 0.9974], ["Si", 0.476, 0.7826, 0.0033], ["Si", 0.7592, 0.4821, 0.0008], ["O", 0.8272, 0.1606, 0.5422], ["Ga", 0.2072, 0.1993, 0.5295], ["Ga", 0.3364, 0.4337, 0.68], ["O", 0.7131, 0.63, 0.716], ["Ga", 0.068, 0.4813, 0.5331], ["O", 0.5725, 0.1195, 0.5587], ["O", 0.3605, 0.1306, 0.8756], ["O", 0.1384, 0.8566, 0.5919], ["O", 0.6043, 0.8762, 0.6929], ["O", 0.0739, 0.1181, 0.5537], ["O", 0.1553, 0.1896, 0.8071], ["O", 0.1988, 0.1217, 0.6488], ["O", 0.3519, 0.2831, 0.7054], ["Ge", 0.9454, 0.3897, 0.6849], ["Ga", 0.2397, 0.3064, 0.8375], ["O", 0.776, 0.8858, 0.6288], ["Ge", 0.5893, 0.8606, 0.829], ["O", 0.2246, 0.1794, 0.4738], ["Ga", 0.6533, 0.9935, 0.5967], ["O", 0.7991, 0.3342, 0.4748], ["O", 0.8659, 0.8836, 0.4471], ["O", 0.1313, 0.2457, 0.8881], ["Ga", 0.556, 0.402, 0.8148], ["O", 0.7253, 0.4911, 0.8101], ["O", 0.5269, 0.5043, 0.4873], ["O", 0.3682, 0.9317, 0.6795], ["O", 0.7904, 0.9704, 0.9528], ["O", 0.4483, 0.5576, 0.5775], ["Ga", 0.8709, 0.4265, 0.8306], ["O", 0.2722, 0.5054, 0.7316], ["Ga", 0.1231, 0.5926, 0.8423], ["O", 0.2943, 0.1015, 0.5682], ["O", 0.9269, 0.4335, 0.5604], ["O", 0.7044, 0.6891, 0.8941], ["O", 0.9864, 0.0036, 0.6213], ["O", 0.38, 0.7544, 0.7348], ["O", 0.6973, 0.4311, 0.5604], ["Ga", 0.7535, 0.7871, 0.6808], ["Ga", 0.0851, 0.1649, 0.6907], ["Ga", 0.2254, 0.1066, 0.908], ["O", 0.7071, 0.7496, 0.811], ["Ga", 0.9616, 0.9274, 0.7367], ["O", 0.0689, 0.3192, 0.7188], ["Ga", 0.8744, 0.1006, 0.6492], ["O", 0.4344, 0.5737, 0.6736], ["O", 0.0214, 0.7951, 0.9468], ["Ga", 0.8131, 0.5388, 0.5911], ["O", 0.6853, 0.1396, 0.708], ["O", 0.668, 0.6133, 0.63], ["O", 0.1367, 0.7719, 0.8578], ["O", 0.8986, 0.8495, 0.8737], ["O", 0.8804, 0.2857, 0.7957], ["Ga", 0.4105, 0.9212, 0.7455], ["Ga", 0.1496, 0.0319, 0.6004], ["Ga", 0.3327, 0.7515, 0.6772], ["O", 0.5959, 0.3801, 0.6624], ["O", 0.9023, 0.3736, 0.8842], ["O", 0.8635, 0.6957, 0.5729], ["O", 0.2498, 0.416, 0.6323], ["O", 0.9647, 0.2529, 0.6528], ["O", 0.1258, 0.4375, 0.8115], ["Ga", 0.8158, 0.3275, 0.5324], ["Ga", 0.1716, 0.7566, 0.5484], ["O", 0.4223, 0.3339, 0.5596], ["O", 0.6582, 0.9636, 0.8629], ["O", 0.2225, 0.0671, 0.9634], ["Ga", 0.4378, 0.2477, 0.7551], ["Ga", 0.1286, 0.4431, 0.7528], ["O", 0.8601, 0.4856, 0.6471], ["O", 0.1813, 0.5923, 0.5575], ["O", 0.4721, 0.5658, 0.8994], ["O", 0.683, 0.922, 0.5418], ["Ga", 0.6176, 0.2161, 0.6608], ["O", 0.1812, 0.8133, 0.4951], ["O", 0.5428, 0.7355, 0.96], ["O", 0.6572, 0.1337, 0.4639], ["O", 0.5908, 0.3149, 0.8618], ["O", 0.4689, 0.9662, 0.484], ["O", 0.9774, 0.2008, 0.9534], ["O", 0.4493, 0.8026, 0.8458], ["Ge", 0.3261, 0.5034, 0.9113], ["Ga", 0.6735, 0.6156, 0.7735], ["Ga", 0.467, 0.2522, 0.893], ["O", 0.3716, 0.8809, 0.9866], ["Ge", 0.5999, 0.6207, 0.9275], ["O", 0.1771, 0.6397, 0.4349], ["O", 0.6303, 0.1248, 0.9849], ["Ga", 0.8222, 0.7008, 0.8547], ["O", 0.7283, 0.1354, 0.6242], ["Ge", 0.9429, 0.0591, 0.5285], ["O", 0.9279, 0.9029, 0.5435], ["Ge", 0.9736, 0.2403, 0.8997], ["O", 0.8069, 0.8694, 0.7314], ["O", 0.8873, 0.1148, 0.8726], ["O", 0.2571, 0.6528, 0.807], ["O", 0.314, 0.4709, 0.9652], ["O", 0.1858, 0.363, 0.5424], ["Ga", 0.5392, 0.4469, 0.5413], ["O", 0.0655, 0.7963, 0.7351], ["O", 0.114, 0.9949, 0.8865], ["O", 0.1892, 0.0738, 0.7277], ["O", 0.4387, 0.7655, 0.628], ["O", 0.4735, 0.2709, 0.9507], ["Ga", 0.2937, 0.4514, 0.579], ["O", 0.6809, 0.5141, 0.9577], ["Ga", 0.9344, 0.8419, 0.6074], ["O", 0.2816, 0.9368, 0.7918], ["O", 0.9905, 0.0665, 0.4755], ["O", 0.3544, 0.8167, 0.4336], ["Ga", 0.2877, 0.8055, 0.831], ["O", 0.5598, 0.9221, 0.7773], ["Ge", 0.5072, 0.6176, 0.6256], ["O", 0.3794, 0.3321, 0.8009], ["Ga", 0.7485, 0.2463, 0.7533], ["O", 0.9274, 0.7405, 0.6611], ["Ga", 0.3655, 0.6079, 0.7654], ["O", 0.0115, 0.0022, 0.7891], ["O", 0.1347, 0.6244, 0.9875], ["Ga", 0.793, 0.9764, 0.896], ["O", 0.745, 0.7134, 0.4837], ["O", 0.7648, 0.0852, 0.7799], ["Ga", 0.709, 0.4906, 0.6803], ["Ga", 0.8989, 0.1216, 0.8128], ["O", 0.3383, 0.3704, 0.8809], ["O", 0.0165, 0.5374, 0.7141], ["Ga", 0.5156, 0.9208, 0.6432], ["O", 0.1853, 0.6865, 0.6643], ["O", 0.4361, 0.0874, 0.7353], ["Ga", 0.3408, 0.1134, 0.6832], ["O", 0.8655, 0.3832, 0.9868], ["O", 0.1895, 0.5659, 0.8947], ["Ge", 0.1691, 0.0524, 0.7822], ["Ge", 0.0517, 0.8544, 0.8963], ["Ga", 0.68, 0.9859, 0.7376], ["O", 0.4644, 0.16, 0.6419], ["O", 0.0148, 0.5178, 0.4808], ["Ga", 0.4357, 0.1787, 0.584], ["O", 0.9441, 0.5923, 0.8373], ["O", 0.5943, 0.3096, 0.7651], ["O", 0.9464, 0.067, 0.7033], ["O", 0.515, 0.5563, 0.7844], ["Ge", 0.0507, 0.6903, 0.6936], ["Ga", 0.7949, 0.7974, 0.5301], ["O", 0.8087, 0.3745, 0.7162], ["O", 0.3712, 0.3596, 0.4496], ["Ga", 0.5997, 0.0408, 0.5078]]}, "definitions": "The barrier for holes is the channel's valence edge less the insulator's, and that for electrons is the insulator's conduction edge less the channel's. By our own rule, the glass's valence edge passes over one filled level for every 20 anions, which in oxides usually puts it 0.2 to 0.7 eV under the highest, and with nitrogen can put it further. Its conduction edge passes over up to as many empty levels that are spread over fewer than ten atoms.", "notes_on_the_results": {"why_null": "Most of this design's stacks have no gap, so charge can cross their interfaces and pin the line-up. The mean barriers are left null, as are those of each stack with no gap."}, "run_times": ["r²SCAN and HSE06 on the channel's crystal in our DFT code (8 atoms): 26 s on 16 vCPUs (Intel Xeon).", "melt, quench and vibrations of the glass with PET-MAD, 6 runs (117 atoms): 2,057 to 2,194 s each on 4 vCPUs (AMD EPYC).", "r²SCAN relaxation of the glass in our DFT code, 6 runs (117 atoms): 357 to 441 s each on 16 vCPUs (Intel Xeon).", "levels of the glass in our DFT code, once with HSE06 and twice with dielectric-dependent PBE0, 6 runs (117 atoms): 506 to 1,132 s each on 16 vCPUs (Intel Xeon).", "melt and quench of the insulator on the channel with PET-MAD, 10 runs (234 atoms): 721 to 1,698 s each on 16 vCPUs (AMD EPYC, Intel Xeon).", "r²SCAN relaxation of the stack in our DFT code, 10 runs (234 atoms): 121 to 409 s each on 16 vCPUs (AMD EPYC, Intel Xeon)."]}